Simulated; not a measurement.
{"formula": "CaAl2O(BO3)2", "space_group": "R-3c", "property": "point defect", "of": {"defect": "B on Al's site"}, "method": {"name": "r²SCAN supercell at one k-point, searched from several starting structures in PBEsol, corrected for its size, and set against HSE06's band edges", "program": "VASP 6.6.1, with our DFT code for the band edges and the permittivity, and pydefect 0.10.1 for the correction"}, "notes": ["Charges from +2 to −2 were calculated, in a supercell of 96 atoms whose images lie 9.6 Å apart. There, at one mean-value k-point, away from Γ, VASP relaxed 19 defect structures with PBEsol, and then, with r²SCAN, the best at each charge that the defect held. A relaxation stops, often at its first step in the second functional, once it is predicted to gain under 4 meV more in the first or 8 meV in the second, and that gain is counted. One that runs out of steps may have up to 50 meV left. The size correction (after Kumagai and Oba) uses a static permittivity of 4.1 to 6.3 by axis.", "An electron that might trap itself beside it wasn't sought. Only the nearest neighbours are listed, so longer bonds may be left out.", "The remaining notes are on the crystal's structure and ground state.", "The gap in r²SCAN is typically 20 to 30% too narrow, by our tests."], "caution": "Some of these results are doubtful; see the notes after them.", "values": {"stable_charges": null, "transition_levels": null, "formation_energy_with_fermi_level_at_valence_band_top_eV": null, "formation_energy_with_fermi_level_in_mid_gap_eV": null}, "structure": {"cell": {"a": 4.821, "c": 46.675}, "sites": [["Ca", "6b", 0, 0, 0], ["Al", "12c", 0, 0, 0.2141], ["B", "12c", 0, 0, 0.1343], ["O", "6a", 0, 0, 0.25], ["O", "36f", 0.0316, 0.4032, 0.0314]], "relaxed_in": "r²SCAN", "starting_structure": "a calculated one from the Materials Project"}, "ground_state": {"method": "r²SCAN", "program": "our DFT code", "energy_above_hull_meV_per_atom": 20, "magnetic_order": "none"}, "notes_on_the_results": {"notes": ["The band edges are HSE06's, by our DFT code, 6.6 eV apart. Aligned by the mean electrostatic potential, HSE06's valence-band top lies 0.81 eV below r²SCAN's, and its conduction-band bottom 0.31 eV above r²SCAN's, whose gap is 5.47 eV with the supercell's settings. Unless it is said below, a deep level stays put while those edges move, so its depth changes by that edge's shift.", "The defect's levels aren't settled, since at a charge of +2 and +1 a run didn't finish or didn't settle.", "The study goes on without counting those runs of the defect, so none of the numbers below is settled. As the Fermi level rises through the gap, the defect's charge goes from +1 to 0. (+1/0) lies 1.57 eV above the valence-band top and 5.02 eV below the conduction-band bottom: its hole traps itself on a single O (one with 2 B and 1 Ca neighbours). That comes from the closed shell's own orbital, counted from the band edge, which avoids the self-interaction that spreads such a carrier. This level moves with that edge, so HSE06's shift is no part of its depth. This study doesn't try the perfect crystal, which may trap a hole as deeply by itself.", "At a charge of 0, it has 4 O at 1.39 to 1.54 Å, where Al had 4 O at 1.68 to 1.78 Å. At a charge of +1 the defect has the trapped hole. 80% of its orbital is on one O, with 11% on another O nearby. The first O's 2 bonds to B, of 1.39 to 1.54 Å, change by between −0.02 and +1.08 Å, and its bond to Ca, of 2.45 Å, lengthens by 0.01 Å. The O moves 0.57 Å relative to those neighbours. A bond breaks between one B and one O, which part from 1.54 to 2.63 Å.", "Formation energy, not settled: 0.83 eV with the Fermi level in mid-gap (−0.73 eV at the valence-band top and 0.83 eV at the conduction-band bottom), under the conditions of growth that favour the defect most, with chemical potentials, counted from the elements at 0 K, of −0.15 eV for B and −1.76 eV for Al, in equilibrium with solid Al₂O₃ from the Materials Project, solid CaB₂O₄ from the Materials Project and solid CaAlB₃O₇ from the Materials Project. Under the conditions that favour it least, it costs 0.08 eV more. Where the energy is below zero, the defect would form until it had moved the Fermi level. These energies put the crystal 20 meV per atom above its competing phases of other formulas, which is within the functional's error, so it is taken as level with them, which narrows the chemical potentials' range or fixes them.", "At a charge of +1 the defect can capture an electron from the conduction-band bottom, which frees 5.02 eV. Its luminescence isn't settled, since its levels aren't, so these numbers are only for information. The atoms then move, by 5.4 amu^½ Å in mass-weighted distance, and give 1.97 eV to phonons, so the emission peaks at 3.05 eV. Of that relaxation, 0.41 eV is the correction for the cell's size, mostly for the ions' polarisation beyond it. The motion and its forces are only those within the cell. By the forces that set off that motion, the phonons' mean energy is 80 meV, and so the Huang–Rhys factor is 25. That makes the band 0.93 eV wide at half its height in the cold, and 0.98 eV at 300 K. The two states' parabolas cross 1.2 eV up, which is the classical barrier to capture without light. Any error in HSE06's gap passes into these energies.", "At a charge of +2 and +1 at least one starting structure didn't settle, or rearranged the whole cell, and is left out."], "on_the_method": {"known_error": "This sort of defect wasn't checked systematically, but donors' levels deeper than 0.1 eV were 0.4 eV from measured ones on average, and anion vacancies' 0.6 eV; formation energies were 0.5 eV off for Schottky and Frenkel pairs, nearly all in halides, and a like calculation of neutral oxygen vacancies was 0.8 eV off."}}, "run_times": {"this_property": ["Our DFT code, r²SCAN single point (24 atoms, 49 k-points): 8 s on 4 vCPUs (Intel Xeon 6975P-C).", "Our DFT code, HSE06 single point (24 atoms, 16 k-points): 17 s on 16 vCPUs (AMD EPYC).", "Our DFT code, r²SCAN single point with band energies (24 atoms, 100 k-points, bands at 4 k-points): 10 s on 4 vCPUs (AMD EPYC).", "Our DFT code, r²SCAN DFPT Γ-point phonons, permittivity and Born charges with their ground state (24 atoms, 49 k-points, further k-points of its own for the field's response): 34 s on 16 vCPUs (AMD EPYC).", "pydefect, finite-size charge corrections, 16 runs: 2 to 6 s each on 4 vCPUs, summing to 59 s.", "Its runs, timed or not, include those on the perfect crystal, and any on an element, but not those behind its hull of competing phases."]}}